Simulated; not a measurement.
{"material": "P6₃/mmc Cr₂AlC(0001) on P-62m Pd₂Si(11-21)", "family": "joints between two conductors", "design": {"substrate": "Pd2Si", "film": "Cr2AlC", "fit": 1}, "method": "One abrupt interface between two stoichiometric slabs in vacuum, at 0 K, with the film strained to the substrate. Indices are on the axes of each space group's standard setting. Each crystal was relaxed beforehand in r²SCAN+rVV10 in VASP. The learned potential PET-MAD ranked its faces and endings, and with D3 chose the arrangement, and but for magnetic metals and some other magnets set the film's thinning and inner displacements and each slab's far face, which DFT holds as they are. r²SCAN+rVV10 in our DFT code (PAW, 480 eV, dipole correction) relaxed up to 6 Å on each side of the interface, and the same atoms of each slab alone, for up to three pairs of endings. The values are those of the pair with the highest work of separation less the cost of its two cuts, which is the potential's less what the bare slabs gain in DFT.", "check_against_measurements": {"summary": "The works were compared with published values for 30 pairs. The 6 pairs of solid elements, whose values rest on estimated surface energies, were 0.27 J/m² off (root mean square), but the 24 of a metal on a carbide, nitride or boride, mostly measured as liquid drops and then raised by 28% (the median by which the solid metals' calculated surface energies exceed their liquids' measured surface tensions), were 1.3 J/m² too high on average, and their differences hardly beat predicting none (1.15 against 1.26 J/m²). The work functions of 41 faces, nearly all of elements, were 0.31 eV off, and 0.11 eV too low on average. Works between other compounds, and the distance, are unchecked. About a fifth of the library was added after this comparison: most of its magnets, ordered alloys and semimetals, every crystal of over 24 atoms, and those with Pr, Nd or a noble gas.", "properties": {"work of separation": {"bar": "missed, with an error in a change of 1.18 J/m², against a bar of 0.45 and 1.44 for predicting no change", "least_change_taken_as_resolved": "1.45 J/m²"}, "contact potential": {"bar": "missed, with an error in a change of 0.41 eV, against a bar of 0.30 and 0.82 for predicting no change", "least_change_taken_as_resolved": "0.45 eV"}}}, "warnings": ["Cr₂AlC is taken to have no magnetic order, and so has no spin here, whether or not r²SCAN would give it a moment.", "Nothing tests how far the two crystals would react in time, or whether this interface could be grown. Other faces, endings or oxygen contents can give very different values."], "substrate": {"formula": "Pd2Si", "space_group": "P-62m", "lattice_lengths_A": [6.466, 6.466, 3.492], "face": "(11-21)", "cells_in_the_ending": 1, "outer_planes_before_relaxing": "Pd₂Si₂, Pd₃ at 0.6 Å, PdSi at 1.2 Å, Pd₂Si₂ at 2.5 Å", "on_the_relaxed_bare_face": "each element's outermost atom lies at a depth of 0.0 Å for Si and 0.0 Å for Pd", "bare_work_function_eV": 5.08}, "film": {"formula": "Cr2AlC", "space_group": "P6_3/mmc", "lattice_lengths_A": [2.824, 2.824, 12.603], "face": "(0001)", "cells_in_the_ending": 1, "outer_planes_before_relaxing": "Cr, C at 1.1 Å, Cr at 2.1 Å", "on_the_relaxed_bare_face": "each element's outermost atom lies at a depth of 0.0 Å for Cr, 1.0 Å for C and 4.2 Å for Al", "note": "The lattice lengths are the unstrained crystal's, and the bare levels the strained film's.", "bare_work_function_eV": 4.78}, "fit": "8 cells of Cr₂AlC(0001) on 1 of Pd₂Si(11-21), with [5-4-10] along [1-213], in 53.3 Å² and 109 atoms; the film is strained by −0.9% and −2.7% in the plane and +0.9% along its normal", "values": {"work_of_separation_J_per_m2": 4.37, "shortest_distance_across_A": 2.38, "contact_potential_eV": -0.31}, "standard_errors": {}, "definitions": {"work_of_separation_J_per_m2": "The energy to part the interface into two relaxed slabs, with the film still strained.", "shortest_distance_across_A": "The shortest distance between an atom of the substrate and one of the film.", "contact_potential_eV": "The film's work function less the substrate's, on the bare faces that join."}, "search": ["the learned potential PET-MAD, with D3's dispersion, relaxed 32 placings of 2 pairs of endings, and has a work of separation of 4.30 J/m² for this one", "Pd₂Si ends, before relaxing and in one cell of its face, in Pd₂Si₂, Pd₃ at 0.6 Å, PdSi at 1.2 Å, Pd₂Si₂ at 2.5 Å", "Cr₂AlC ends, before relaxing and in one cell of its face, in Cr, C at 1.1 Å, Cr at 2.1 Å"], "other_endings": ["in the same DFT with Cr₂AlC ending in Al, Cr at 2.1 Å, which ranks 0.91 J/m² behind: contact potential −0.61 eV and work of separation 3.38 J/m², with a bare work function of 4.48 eV for Cr₂AlC and Al–Si nearest across (its joined cell's furthest atom, of Si, moved 0.67 Å)"], "bonding": "shortest distance across 2.38 Å (Cr–Si, the film's atom first); contacts within 1.17 times their covalent radii and 0.7 Å of both atoms' shortest: Cr–Si 16.9 per nm² at 2.38–2.91 Å, Cr–Pd 30.0 per nm² at 2.63–3.04 Å", "structure": {"cell_A": [[7.348, 0.0, 0.0], [1.185, 7.252, 0.0], [0.0, 0.0, 36.0]], "symbols": "Si Pd Pd Pd Pd Pd Pd Si Si Si Pd Pd Pd Pd Pd Pd Si Si Si Pd Pd Pd Pd Pd Pd Si Si Si Pd Pd Pd Pd Pd Pd Si Si Si Pd Pd Pd Pd Pd Pd Si Si Al Cr C Cr Al Cr C Cr Al Cr C Cr Al Cr C Cr Al Cr C Cr Al Cr C Cr Al Cr C Cr Al Cr C Cr Al Cr C Cr Al Cr C Cr Al Cr C Cr Al Cr C Cr Al Cr C Cr Al Cr C Cr Al Cr C Cr Al Cr C Cr", "substrate_atoms": 45, "positions_from_the_learned_potential_A": [[1.78, 6.55, 6.52], [3.29, 4.77, 6.5], [5.07, 2.7, 7.0], [0.49, 1.67, 6.94], [6.81, 7.05, 6.94], [8.03, 4.5, 7.5], [2.8, 0.05, 7.5], [5.47, 5.14, 7.44], [2.59, 2.69, 7.43], [6.16, 1.41, 8.7], [1.56, 6.81, 8.92], [3.36, 4.68, 9.29], [6.07, 3.8, 9.37], [3.81, 1.87, 9.36], [6.18, 6.57, 9.68], [1.06, 2.21, 9.68], [3.67, 7.22, 9.99], [0.82, 4.8, 9.99], [4.5, 3.35, 11.14], [6.1, 1.47, 11.17], [1.73, 6.62, 11.64], [4.43, 5.73, 11.7], [2.17, 3.81, 11.7], [3.39, 1.26, 12.1], [6.74, 4.1, 12.1], [0.84, 1.87, 12.28], [6.55, 6.72, 12.28], [2.79, 5.37, 13.47], [4.37, 3.49, 13.61], [6.17, 1.36, 13.96], [1.49, 0.46, 14.09], [7.84, 5.84, 14.09], [1.64, 3.24, 14.37], [5.06, 6.15, 14.37], [6.55, 3.75, 14.61], [3.76, 1.39, 14.62], [1.35, 7.05, 16.75], [2.77, 5.37, 15.87], [4.61, 3.21, 16.43], [7.33, 2.17, 16.43], [5.2, 0.35, 16.43], [7.29, 4.91, 16.61], [2.5, 0.83, 16.61], [4.93, 5.72, 16.84], [2.08, 3.29, 16.84], [2.23, 3.86, 29.5], [3.25, 2.64, 27.31], [3.81, 4.15, 26.24], [2.23, 3.84, 25.14], [3.26, 2.63, 23.03], [2.25, 3.87, 20.9], [3.8, 4.16, 19.77], [3.25, 2.6, 18.78], [6.97, 4.76, 29.5], [0.64, 3.55, 27.31], [1.2, 5.05, 26.24], [6.97, 4.75, 25.14], [0.66, 3.54, 23.04], [7.0, 4.75, 20.94], [1.21, 5.07, 19.78], [0.64, 3.52, 18.81], [2.7, 1.14, 29.5], [4.91, 7.17, 27.31], [4.28, 1.43, 26.24], [2.7, 1.12, 25.14], [4.91, 7.15, 23.04], [2.7, 1.11, 20.94], [4.3, 1.43, 19.88], [4.94, 7.17, 18.81], [7.44, 2.04, 29.5], [1.12, 0.83, 27.31], [1.68, 2.33, 26.24], [7.44, 2.03, 25.14], [1.13, 0.81, 23.04], [7.44, 2.04, 20.98], [1.68, 2.34, 19.89], [1.05, 0.87, 18.81], [4.84, 2.95, 29.5], [5.86, 1.73, 27.31], [6.42, 3.24, 26.24], [4.84, 2.94, 25.14], [5.86, 1.73, 23.04], [4.83, 2.95, 20.93], [6.41, 3.23, 19.88], [5.86, 1.75, 18.74], [1.76, 6.58, 29.5], [2.78, 5.36, 27.31], [3.33, 6.87, 26.24], [1.76, 6.56, 25.14], [2.79, 5.35, 23.03], [1.77, 6.55, 20.9], [3.32, 6.87, 19.79], [2.77, 5.38, 18.65], [5.31, 0.23, 29.5], [7.52, 6.27, 27.31], [6.89, 0.52, 26.24], [5.31, 0.22, 25.14], [7.54, 6.26, 23.04], [5.31, 0.23, 20.98], [6.87, 0.56, 19.9], [7.49, 6.34, 18.81], [4.36, 5.67, 29.5], [5.39, 4.45, 27.31], [5.94, 5.96, 26.24], [4.36, 5.65, 25.14], [5.39, 4.45, 23.03], [4.34, 5.65, 20.9], [5.94, 5.96, 19.89], [5.43, 4.45, 18.78]], "relaxed_positions_A": [[1.78, 6.55, 6.52], [3.29, 4.77, 6.5], [5.07, 2.7, 7.0], [0.49, 1.67, 6.94], [6.81, 7.05, 6.94], [8.03, 4.5, 7.5], [2.8, 0.05, 7.5], [5.47, 5.14, 7.44], [2.59, 2.69, 7.43], [6.16, 1.41, 8.7], [1.56, 6.81, 8.92], [3.36, 4.68, 9.29], [6.07, 3.8, 9.37], [3.81, 1.87, 9.36], [6.18, 6.57, 9.68], [1.06, 2.21, 9.68], [3.67, 7.22, 9.99], [0.82, 4.8, 9.99], [4.5, 3.35, 11.14], [6.1, 1.47, 11.17], [1.73, 6.62, 11.64], [4.43, 5.73, 11.7], [2.17, 3.81, 11.7], [3.38, 1.28, 12.12], [6.73, 4.11, 12.12], [0.82, 1.9, 12.31], [6.53, 6.75, 12.31], [2.77, 5.38, 13.47], [4.36, 3.52, 13.61], [6.16, 1.38, 14.01], [1.49, 0.47, 14.1], [7.83, 5.85, 14.1], [1.61, 3.26, 14.38], [5.06, 6.19, 14.38], [6.53, 3.76, 14.64], [3.76, 1.42, 14.65], [1.38, 7.02, 16.78], [2.81, 5.34, 15.9], [4.65, 3.17, 16.43], [7.37, 2.14, 16.48], [5.23, 0.32, 16.48], [7.37, 4.88, 16.64], [2.52, 0.76, 16.64], [4.98, 5.69, 16.84], [2.12, 3.25, 16.84], [2.24, 3.85, 29.52], [3.27, 2.63, 27.34], [3.82, 4.14, 26.26], [2.25, 3.83, 25.16], [3.27, 2.63, 23.07], [2.26, 3.87, 20.94], [3.82, 4.14, 19.77], [3.25, 2.55, 18.81], [6.98, 4.75, 29.52], [0.66, 3.54, 27.34], [1.22, 5.05, 26.26], [6.99, 4.74, 25.16], [0.68, 3.54, 23.08], [7.0, 4.75, 20.98], [1.23, 5.06, 19.82], [0.63, 3.52, 18.85], [2.72, 1.13, 29.52], [4.93, 7.17, 27.34], [4.3, 1.42, 26.26], [2.72, 1.12, 25.16], [4.92, 7.15, 23.08], [2.71, 1.1, 20.98], [4.32, 1.42, 19.93], [4.95, 7.19, 18.85], [7.46, 2.04, 29.52], [1.13, 0.82, 27.34], [1.69, 2.33, 26.26], [7.46, 2.02, 25.16], [1.14, 0.8, 23.08], [7.46, 2.03, 21.01], [1.69, 2.34, 19.92], [1.09, 0.87, 18.84], [4.85, 2.94, 29.52], [5.87, 1.73, 27.34], [6.43, 3.23, 26.26], [4.85, 2.93, 25.16], [5.87, 1.73, 23.08], [4.83, 2.95, 20.96], [6.43, 3.21, 19.93], [5.87, 1.73, 18.82], [1.77, 6.57, 29.52], [2.79, 5.35, 27.34], [3.35, 6.86, 26.26], [1.77, 6.55, 25.16], [2.8, 5.34, 23.07], [1.78, 6.54, 20.95], [3.33, 6.85, 19.82], [2.79, 5.36, 18.71], [5.33, 0.22, 29.52], [7.53, 6.26, 27.34], [6.9, 0.51, 26.26], [5.33, 0.21, 25.16], [7.55, 6.25, 23.08], [5.32, 0.21, 21.01], [6.89, 0.53, 19.92], [7.49, 6.31, 18.84], [4.38, 5.66, 29.52], [5.4, 4.45, 27.34], [5.96, 5.95, 26.26], [4.38, 5.65, 25.16], [5.4, 4.44, 23.07], [4.35, 5.63, 20.94], [5.94, 5.96, 19.92], [5.49, 4.44, 18.81]], "largest_force_eV_per_A": 0.074}, "run_times": ["structure search with the learned potential PET-MAD and D3 (109 atoms): 223 s on 16 vCPUs (AMD EPYC).", "r²SCAN+rVV10 relaxation of a slab in our DFT code, 5 runs (45 to 109 atoms): 24 to 180 s each on 16 vCPUs (AMD EPYC, Intel Xeon).", "r²SCAN+rVV10 single point of a slab in our DFT code, 5 runs (45 to 109 atoms): 25 to 538 s each on 16 vCPUs (AMD EPYC)."]}